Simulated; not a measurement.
{"formula": "Ti3B4", "space_group": "Immm", "property": "orbital make-up of the electronic states", "method": {"name": "r²SCAN, with Löwdin's projections of the states", "program": "our DFT code", "known_error": "In our tests on 61 crystals, our DFT code and VASP agreed within 0.05 eV on a centre and 1 point on a share nine times in ten, but another choice of orbitals often changes a share by 10 to 60% of itself, and typically moves a centre by 0.1 eV, or by 0.3 for an early metal's d and 0.7 for a metal's p."}, "notes": ["Our DFT code projects the states on free atoms' orbitals, made orthogonal by Löwdin's method, and our own script averages over energy, so counts and shares are approximate.", "A shell's centre is the mean energy of the middle 80% of its filled states, over all its element's atoms, and its marks are the means around their 10% and 90% points. Its count includes its share of the bonds, so a formally empty shell has one too.", "Energies are from the Fermi level, and states are counted down to −17 eV. A shell may have gaps between its marks, so its centre is a mean and needn't be a level. Weight in a distant band can pull a mark far out, and the centre too.", "Densities of states are of both spins, and are converged to about 5%, except beside narrow peaks and in dips. Those at the Fermi level are averaged over about 0.1 eV, so beside a steep edge they take in its tail.", "The rest of the states lies in shells that aren't named, such as most elements' outer s, or in no orbital, as between the atoms. Most metals' empty p shells aren't projected on, so their neighbours' counts and shares take in part of that weight."], "values": {"filled_shells": {"Ti 3d": {"electrons_per_atom": 2.8, "centre_eV": -2.04, "lower_mark_eV": -6.2, "upper_mark_eV": -0.3}, "B 2p": {"electrons_per_atom": 2.6, "centre_eV": -4.03, "lower_mark_eV": -8.6, "upper_mark_eV": -1.6}}, "states_at_the_fermi_level_per_eV_per_atom": 0.3, "mean_states_per_eV_per_atom_in_ranges_from_the_fermi_level": {"−1.5 to 0 eV": 0.44, "−0.3 to 0 eV": 0.36, "0 to 0.3 eV": 0.28, "0 to 1.5 eV": 0.26}, "shares_at_the_fermi_level_percent": {"Ti 3d": 85, "B 2p": 12, "the rest": 4}, "states_at_the_fermi_level_per_eV_per_atom_of_its_element": {"Ti 3d": 0.59, "B 2p": 0.061}}, "structure": {"cell": {"a": 3.032, "b": 3.258, "c": 13.72}, "sites": [["Ti", "2a", 0, 0, 0], ["Ti", "4j", 0.5, 0, 0.1852], ["B", "4i", 0, 0, 0.4356], ["B", "4j", 0.5, 0, 0.3682]], "relaxed_in": "r²SCAN", "starting_structure": "a calculated one from the Materials Project"}, "ground_state": {"method": "r²SCAN", "program": "our DFT code", "energy_above_hull_meV_per_atom": 0, "magnetic_order": "none"}, "notes_on_the_results": {"notes": ["Within 1.5 eV of the Fermi level the density of states, per eV and atom and averaged over about 0.1 eV, is highest (0.84) at −0.45 eV. It stays above half of that from −0.68 to −0.23 eV. Within 1.5 eV of the Fermi level it is lowest (0.14) at +0.95 eV."]}, "run_times": {"this_property": ["Our DFT code, r²SCAN single point with density of states (7 atoms, 12×12×12 k-mesh, 22×22×22 k-mesh for the density of states): 17 s on 16 vCPUs (AMD EPYC)."]}}